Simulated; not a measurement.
{"formula": "Nb2V3Ge", "space_group": "R-3m", "property": "plasma frequency and Fermi velocity", "method": {"name": "r²SCAN", "program": "The DFT code and BoltzTraP2 26.3.1", "known_error": "In our tests on 28 metals, its plasma frequencies missed the measured ones by 13% in the median and were mostly too high, most of all in the magnets Fe and FeSn, at 1.7 and 2.6 times the measured."}, "notes": ["BoltzTraP2 interpolated the bands from 1652 irreducible k-points. The sums over the Fermi surface are at 300 K, without spin–orbit coupling. The plasma frequency is Drude's, unscreened. All electrons are taken to have one mean free path λ, which isn't calculated. Correlations that make electrons heavier are left out."], "caution": "The crystal's structure or ground state is in some doubt; see the notes after the results.", "values": {"plasma_frequency_eV": 3.64, "rms_fermi_velocity_1e5_m_per_s": 2.9, "resistivity_times_mean_free_path_1e-16_ohm_m2": 11.3, "lowest_plasma_frequency_eV": 3.57, "highest_plasma_frequency_eV": 3.78, "resistivity_times_mean_free_path_along_best_axis_1e-16_ohm_m2": 10.9, "resistivity_times_mean_free_path_along_worst_axis_1e-16_ohm_m2": 11.6}, "structure": {"cell": {"a": 4.928, "c": 12.834}, "sites": [["Nb", "6c", 0, 0, 0.3744], ["V", "9d", 0.5, 0, 0.5], ["Ge", "3a", 0, 0, 0]], "relaxed_in": "r²SCAN", "starting_structure": "a calculated one from the Alexandria database"}, "ground_state": {"method": "r²SCAN", "program": "dft", "energy_above_hull_meV_per_atom": 30, "magnetic_order": "none"}, "notes_on_the_results": {"notes": ["The plasma frequency is 3.57 eV in the ab plane and 3.78 along c, with a root mean square of 3.64. On their own k-mesh, these sums have 0.90 states per eV and atom at the Fermi level.", "The resistivity times λ is 11.6 × 10⁻¹⁶ Ω m² in the ab plane and 10.9 along c, with a harmonic mean of 11.3.", "The remaining notes are on the crystal's structure and ground state.", "Another structure of this formula, one built by analogy with a form of Ta₂V₃Ge, in space group P6_3/mmc, lies 9 meV per atom below the crystal."]}, "run_times": {"this_property": ["r²SCAN single point with band energies, 5 runs (6 atoms, 8×8×8 k-mesh): from 15 s (bands at 111 k-points) to 42 s (bands at 320 k-points) on 4 vCPUs, summing to 2.1 min.", "r²SCAN single point with band energies, 2 runs (6 atoms, 8×8×8 k-mesh): 5 s (bands at 670 k-points) and 10 s (bands at 1,652 k-points) on 16 vCPUs (AMD EPYC).", "BoltzTraP2, band interpolation and Boltzmann transport, 4 runs (6 atoms, 5 bands): from 4 s (111 irreducible k-points) to 16 s (1,652 irreducible k-points) on 4 vCPUs (AMD EPYC), summing to 31 s.", "Together these used 14 vCPU-minutes."]}}